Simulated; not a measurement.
{"formula": "K2InVI6", "space_group": "R3", "property": "Bader charges", "method": {"name": "r²SCAN+U+rVV10 (U = 1 eV on V), with Bader's analysis of the density", "program": "our DFT code", "known_error": "In our tests on over 100 crystals, our DFT code's and VASP's mean charges of an element differed by 0.01 e in the median, and by about 0.3 e at most, in perchlorates, where our DFT code's match a calculation with all the electrons."}, "notes": ["A Bader charge is not an oxidation state: in a salt it's usually smaller, and in an alloy it also counts how the atoms share the space.", "Our own script averages the atoms' charges, and gives any maximum of the density on a bond between two like atoms of a non-metal or metalloid to those atoms.", "The values leave out spin–orbit coupling.", "The remaining notes are on the crystal's structure and ground state.", "In our tests on five chlorides and bromides, the gap in r²SCAN with a U was up to 1.5 eV too narrow.", "r²SCAN+U+rVV10 can choose the wrong magnetic order, or give one to a crystal that really has none."], "caution": "The crystal's structure or ground state is in some doubt; see the notes after the results.", "structure": {"cell": {"a": 8.251, "c": 19.763}, "sites": [["K", "3a", 0, 0, 0], ["K", "3a", 0, 0, 0.4952], ["In", "3a", 0, 0, 0.224], ["V", "3a", 0, 0, 0.722], ["I", "9b", 0.0128, 0.4201, 0.469], ["I", "9b", 0.0865, 0.7344, 0.3054]], "relaxed_in": "r²SCAN+U+rVV10 (U = 1 eV on V)", "starting_structure": "a calculated one from the Alexandria database"}, "values": {"mean_charges_e": {"K": 0.85, "In": 0.94, "V": 1.22, "I": -0.64}, "mean_basin_volumes_Å3": {"K": 24.2, "In": 22.4, "V": 13.8, "I": 50.5}}, "ground_state": {"method": "r²SCAN+U+rVV10", "program": "our DFT code", "energy_above_hull_meV_per_atom": 111, "magnetic_order": "antiferromagnetic"}, "notes_on_the_results": {"notes": ["The remaining notes are on the crystal's structure and ground state.", "The crystal's relaxation moved far from the starting structure.", "In its magnetic order, a distortion strains the crystal by up to 0.5% and shifts atoms by up to 0.08 Å, which is averaged out in the structure that is given.", "The ground state's band edges weren't searched for again with spin–orbit coupling, so its gap with that may be too wide."]}, "run_times": {"this_property": ["Our DFT code, r²SCAN+U+rVV10 single point with Bader charges (20 atoms, 108 k-points, spin-polarised): 26 min on 16 vCPUs (Intel Xeon)."]}}